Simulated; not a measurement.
{"formula": "KVOF4", "space_group": "P2_1/c", "property": "refractive index and optical absorption", "method": {"name": "r²SCAN by independent particles, moved to HSE06's gap, without excitons, local fields, phonons or spin–orbit coupling", "program": "dft", "known_error": "In our tests on 54 crystals with direct gaps over 1.2 eV, it missed the refractive index measured below the gap by 3% on average, while Abbe numbers were about a quarter too high, and absorption near the edge was often only half the measured."}, "notes": ["The onsets share the error of HSE06's gap. In our tests on 35 oxides of early transition metals to which it gave over 4 eV, HSE06's gap was always wider than the measured one, mostly an edge of absorption, by 1.0 eV on average.", "Coordinates of k are in the reciprocal axes of the conventional cell.", "The remaining notes are on the crystal's structure and ground state.", "In a chromate or an alkali metal's vanadate, the gap in r²SCAN can be too wide, as four were by 15 to 23% in our tests."], "structure": {"cell": {"a": 5.516, "b": 13.474, "c": 5.453, "beta": 95.6}, "sites": [["K", "4e", 0.2284, 0.1196, 0.0134], ["V", "4e", 0.2924, 0.6452, 0.977], ["O", "4e", 0.2122, 0.5837, 0.2001], ["F", "4e", 0.0261, 0.7181, 0.8822], ["F", "4e", 0.2108, 0.5639, 0.7185], ["F", "4e", 0.396, 0.1078, 0.5322], ["F", "4e", 0.4226, 0.7434, 0.6424]], "relaxed_in": "r²SCAN", "starting_structure": "a calculated one from the Materials Project"}, "values": {"refractive_index_at_long_wavelengths": 1.63, "electronic_permittivity": 2.67, "refractive_index_at_589_nm": 1.66, "refractive_index_at_589_nm_by_polarisation": {"at 25° from a": 1.62, "along b": 1.64, "at 20° from c": 1.72}, "birefringence_at_long_wavelengths": 0.1, "birefringence_at_589_nm": 0.107, "abbe_number": 37, "onset_of_direct_absorption_at_1_per_μm_eV": 5.47, "onset_above_band_gap_eV": 0.03, "onset_of_direct_absorption_at_10_per_μm_eV": 6.24, "direct_absorption_at_589_nm_per_μm": 0, "efficiency_of_an_ideal_solar_cell_0.5_μm_thick_by_direct_absorption_percent": 0.0}, "ground_state": {"method": "r²SCAN", "program": "dft", "energy_above_hull_meV_per_atom": 0, "magnetic_order": "none"}, "notes_on_the_results": {"notes": ["Every transition is moved up by 1.62 eV, which makes the least direct gap 5.44 eV, as in HSE06. That is also its band gap.", "The transition across r²SCAN's least direct gap, at the zone-boundary point k = (0.5, 0, 0), is forbidden or nearly so: its Kane energy 2|p|²/m is under 0.01 eV. The first transition at that point whose mean Kane energy is 1 eV or more lies 1.11 eV higher.", "The polarisations' onsets lie close together: their spread, from where one reaches 1 per μm to where all do, is 0.03 eV.", "Up to 12 eV, the mean ε₂, smoothed, has 6 peaks, of which the lowest in energy and the most prominent are 0.40 at 5.6 eV, 6.2 at 6.9 eV, 3.2 at 9.2 eV and 5.9 at 10.1 eV."]}, "run_times": {"this_property": ["HSE06 single point with band energies (28 atoms, 16 k-points, bands at 4 k-points): 42 s on 16 vCPUs (AMD EPYC).", "r²SCAN single point with independent-particle optics, 2 runs (28 atoms, 48 k-points): 19 s (1 k-point for the optics, 69 empty bands) and 4.0 min (106 empty bands) on 16 vCPUs (AMD EPYC).", "Together these used 80 vCPU-minutes."]}}